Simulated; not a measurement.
{"formula": "LaCoIn4", "space_group": "Pmma", "property": "electric field gradients and quadrupole couplings", "method": {"name": "r²SCAN", "program": "dft", "known_error": "In our tests on 74 crystals, none a known magnet or with a U, 83 quadrupole couplings lay typically 10% from the measured ones, but small ones can be far off, and in four salts with nearly degenerate d orbitals Fe's Mössbauer splittings were mostly 1.6 to 3 times too large."}, "notes": ["The gradients are for atoms at rest. Vzz is the tensor's principal value of largest size. A coupling is the size of eQVzz/h, for the isotope's tabulated quadrupole moment Q (Stone, IAEA, INDC(NDS)-0833, 2021). A site's number counts its element's sites in the structure's order.", "Spin–orbit coupling is left out, which can move the gradients at and beside In. In our tests it moved some heavy elements' by next to nothing, and Bi's in Bi₂Se₃ by over half.", "The gradients are those of the magnetic state, whose order, uneven filling of the orbitals or slight distortion can give a site a gradient or an asymmetry that the structure's symmetry forbids. Where it makes a site's atoms differ, the largest is given. An NQR line leaves out the hyperfine field of that order, which would split it.", "The remaining notes are on the crystal's structure and ground state.", "r²SCAN puts the magnetic metals Cr, Fe and Co too low in energy beside many of their compounds, so one that has been made can seem unstable, most of all where that element is among its competing phases."], "caution": "Some of these results are doubtful; see the notes after them.", "structure": {"cell": {"a": 8.389, "b": 4.391, "c": 7.423}, "sites": [["La", "2e", 0.25, 0, 0.3925], ["Co", "2e", 0.25, 0, 0.805], ["In", "2a", 0, 0, 0], ["In", "2f", 0.25, 0.5, 0.0574], ["In", "4j", 0.0697, 0.5, 0.6903]], "relaxed_in": "r²SCAN", "starting_structure": "a calculated one from the Alexandria database"}, "values": {"sites": {"La": {"Vzz_1e21_V_per_m2": 6.26, "asymmetry": 0.6, "isotope": "139La", "quadrupole_coupling_size_MHz": 31.2, "highest_NQR_line_MHz": 6.43}, "Co": {"Vzz_1e21_V_per_m2": 1.17, "asymmetry": 0.68, "isotope": "59Co", "quadrupole_coupling_size_MHz": 11.9, "highest_NQR_line_MHz": 2.43}, "In1": {"Vzz_1e21_V_per_m2": -19.5, "asymmetry": 0.11, "Vzz_axis": "towards a neighbouring Co", "isotope": "115In", "quadrupole_coupling_size_MHz": 364, "highest_NQR_line_MHz": 60.6}, "In2": {"Vzz_1e21_V_per_m2": 7.55, "asymmetry": 0.22, "Vzz_axis": "along a", "isotope": "115In", "quadrupole_coupling_size_MHz": 141, "highest_NQR_line_MHz": 23.4}, "In3": {"Vzz_1e21_V_per_m2": -8.37, "asymmetry": 1.0, "isotope": "115In", "quadrupole_coupling_size_MHz": 156, "highest_NQR_line_MHz": 23.8}}}, "ground_state": {"method": "r²SCAN", "program": "dft", "energy_above_hull_meV_per_atom": 75, "magnetic_order": "antiferromagnetic"}, "notes_on_the_results": {"notes": ["By Löwdin's projections, In1's p orbital along the axis of Vzz holds 0.82 electrons, and the two across it 0.63 each on average; In2's p orbital along the axis of Vzz holds 0.63 electrons, and the two across it 0.74 each on average; In3's p orbital along the axis of Vzz holds 0.82 electrons, and the two across it 0.68 each on average. These counts move charge from anions to cations, so they compare only between sites with like neighbours, and to about 0.03 electron. In our tests an imbalance of under 0.2 electron followed the gradient poorly.", "At La and Co, a coarser mesh of k-points may change the gradient by up to a quarter, or by 0.04 × 10²¹ V/m² where it is small.", "Where the asymmetry is near 1, Vzz's sign and axis say little.", "The remaining notes are on the crystal's structure and ground state.", "Another structure of this formula, one built by analogy with a form of LaNiIn₄, in space group Cmcm, lies 35 meV per atom below the crystal.", "Only some starts reach its moments, and DFT often gives such a metal moments that the real one lacks, so this one's may not be real."]}, "run_times": {"this_property": ["r²SCAN single point with electric field gradients, 2 runs (12 atoms, spin-polarised): 65 s (320 k-points) and 80 s (720 k-points) on 16 vCPUs (AMD EPYC).", "r²SCAN single point (12 atoms, 320 k-points, spin-polarised): 1.9 min on 16 vCPUs (Intel Xeon).", "Together these used 68 vCPU-minutes."]}}